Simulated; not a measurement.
{"formula": "PuRhH4", "space_group": "Cmcm", "property": "band gap", "method": {"name": "HSE06, without phonons or spin–orbit coupling", "program": "dft", "known_error": "In our tests HSE06 closed several narrow gaps, of up to 0.3 eV, and an optical one of 0.75 eV. A zero can also be false where the real crystal has a lower symmetry."}, "notes": ["The run keeps the crystal's symmetry, so it could miss a gap that needs orbitals or charges to order.", "The remaining notes are on the crystal's structure and ground state.", "A partly filled 5f shell has several states in r²SCAN, and a calculation can end in one that is up to 0.1 eV per atom above the lowest, with another gap and another ranking of the magnetic orders. In our tests, r²SCAN's volumes for metals with moments on plutonium ran from 6% too small to 10% too large.", "The ground state's moments on plutonium are the spins alone, without the orbital moments that spin–orbit coupling brings. The real moments on plutonium, and their order, may be quite different, and in many such metals they vanish.", "DFT can miss strong correlation in the 5f bands of plutonium, so the real states at the Fermi level may be quite different.", "r²SCAN can give a metal moments that are too large, or that the real one lacks, and can choose the wrong order."], "values": {"band_gap_eV": 0.0}, "structure": {"cell": {"a": 3.804, "b": 12.237, "c": 4.981}, "sites": [["Pu", "4c", 0, 0.3668, 0.25], ["Rh", "4c", 0, 0.0998, 0.25], ["H", "4a", 0, 0, 0], ["H", "4c", 0, 0.5923, 0.25], ["H", "8f", 0, 0.1941, 0.5055]], "relaxed_in": "r²SCAN", "starting_structure": "a calculated one from the Alexandria database"}, "ground_state": {"method": "r²SCAN", "program": "dft", "energy_above_hull_meV_per_atom": 0, "band_gap_eV": 0.0, "band_gap_with_spin_orbit_eV": 0.0, "magnetic_order": "ferromagnetic"}, "notes_on_the_results": {"notes": ["Neither spin has a gap at the Fermi level in HSE06.", "The remaining notes are on the crystal's structure and ground state.", "Spin–orbit coupling takes the ground state's density of states at the Fermi level from 0.48 to 0.33 per eV per atom."]}, "run_times": {"this_property": ["HSE06 single point with band energies, 2 runs (12 atoms, 144 k-points, bands at 7 k-points, spin-polarised): 2.3 to 4.1 min each on 16 vCPUs.", "PBEsol+U single point, 3 runs (12 atoms, 36 k-points, spin-polarised): 6 to 18 s each on 4 vCPUs (Intel Xeon), summing to 38 s.", "PBEsol+U search for the lowest filling of the orbitals (12 atoms, 36 k-points, spin-polarised, light settings): 55 s on 4 vCPUs (Intel Xeon).", "Together these used 1.8 vCPU-hours."]}}